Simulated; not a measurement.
{"formula": "SrScSi4N7", "space_group": "P6_3mc", "property": "vacancy", "of": {"defect": "Sc vacancy", "charge": 0}, "method": {"name": "r²SCAN supercell, relaxed in a fixed cell", "program": "dft", "known_error": "In 25 pure metals the vacancy's energy was 0.3 eV from the measured one on average and up to 1.1 eV off, and five vacancies other than O's in compounds with a gap were 0.2 to 1.1 eV too low; no alloy or metallic compound was checked, and of magnetic compounds only two oxides, whose O vacancies were 0.3 and 0.9 eV too high."}, "notes": ["It is in a supercell of 78 atoms that repeats every 10.2 Å.", "In the compound the chemical potential of Sc is at most its element's, and wherever it is lower, the vacancy costs less by as much.", "Only the neutral defect was calculated, though in a crystal with a gap a charged one may cost less.", "The remaining notes are on the crystal's structure and ground state.", "The gap in r²SCAN is typically 20 to 30% too narrow, by our tests."], "caution": "Some of these results are doubtful; see the notes after them.", "values": {"formation_energy_with_its_atom_put_in_its_element_eV": 12.58, "the_same_with_no_atom_moved_eV": 13.71, "element_as": "hcp Sc (space group P6_3/mmc, ferromagnetic in r²SCAN, unlike the real metal; the moments lower that metal by about 40 meV per Sc atom)", "change_of_net_moment_muB": null}, "structure": {"cell": {"a": 5.898, "c": 9.603}, "sites": [["Sr", "2b", "1/3", "2/3", 0], ["Sc", "2b", "1/3", "2/3", 0.3727], ["Si", "2a", 0, 0, 0.4463], ["Si", "6c", 0.1737, 0.8263, 0.6826], ["N", "2a", 0, 0, 0.2546], ["N", "6c", 0.1572, 0.8428, 0.5051], ["N", "6c", 0.4921, 0.5079, 0.7393]], "relaxed_in": "r²SCAN", "starting_structure": "a calculated one from the Materials Cloud three-dimensional crystals database, as copied in the data set Massive Atomic Diversity"}, "ground_state": {"method": "r²SCAN", "program": "dft", "energy_above_hull_meV_per_atom": 0, "magnetic_order": "none"}, "notes_on_the_results": {"notes": ["Relaxing moves the nearest atoms: 6 N by 0.09 Å outwards on average.", "It has no moment in this cell, where both spins share an odd number of electrons equally, though a lone vacancy would have at least one unpaired. A state with 2.8 μB lies 0.07 eV lower in this cell. It was set aside, since it lies higher once each has its estimated correction for band filling. That estimate is rough for such a vacancy, so its moment is unsure. The crystal's gap in r²SCAN is 3.56 eV, and the vacancy leaves 3.0 holes in the valence band or near it. Electrons or holes crowd the band of so small a cell, and an estimate of that, 0.23 eV, has been taken off the energy. Even so, the vacancy's energy can lie 0.5 eV from a lone one's.", "Many real oxides, nitrides and halides trap a hole on one or two anions beside a cation's vacancy, and a functional without exact exchange tends to spread it. So such a vacancy's empty levels may lie much deeper in the gap, and nothing here shows that it is a shallow acceptor.", "A learned potential (PET-OMat) gave DFT its first guess, and found no other low minimum by pushing the atoms around this vacancy. Five further starting structures for DFT had a new bond between two of the vacancy's anions, or one anion moved into the empty site. Those gave no clearly lower form. Also relaxed: the same site from a starting structure with an anion in the empty site, 1.97 eV higher (its largest move is N's 1.99 Å, its shortest new contact is N–N at 1.43 Å and its highest filled level lies about 0.8 eV above the valence band); the same site from a starting structure with an anion in the empty site, 2.03 eV higher (its largest move is N's 2.21 Å and its shortest new contact is N–N at 1.23 Å)."]}, "run_times": {"this_property": ["The learned potential PET-OMat, relaxations of a supercell with a vacancy (77 atoms, 1 defect position): 85 s on 16 vCPUs (AMD EPYC).", "r²SCAN relaxation in a fixed cell, 13 runs (2×2×2 k-mesh): from 9 s (77 atoms, 5 steps) to 2.4 min (77 atoms, spin-polarised, 7 steps) on 16 vCPUs, summing to 10 min.", "r²SCAN single point, 13 runs (77 atoms): from 14 s to 35 s (both of those: 2×2×2 k-mesh, spin-polarised) on 16 vCPUs (AMD EPYC), summing to 5.6 min.", "r²SCAN single point, 3 runs: from 11 s (26 atoms, 24 k-points) to 38 s (77 atoms, 2×2×2 k-mesh) on 4 vCPUs (AMD EPYC), summing to 66 s.", "Together these used 4.6 vCPU-hours.", "Its runs, timed or not, include those on the perfect crystal, but not any shared ones behind its element's energy."]}}